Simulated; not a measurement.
{"formula": "Sc5ZnGa3", "space_group": "P6_3/mcm", "property": "relaxed structure and formation energy", "method": {"name": "r²SCAN", "program": "dft", "known_error": "On alloys and other crystals with few anions or none in our tests, it missed measured formation enthalpies by 0.05 eV per atom and volumes by 1.5% on average. Its competing phases and elements may have used any of our builds. Put on one zero, their energies agreed within 0.13 meV per atom in nine of ten, but about one magnetic run in fifty ended in another state."}, "notes": ["A learned potential took the relaxation's first steps, and DFT finished it. No distortion of lower symmetry was looked for, except any that an order of spins or orbitals brings, so the crystal may be unstable against one.", "The hull is built from a list of measured and predicted phases of these elements, in the same method. Most of those were relaxed by a learned potential and then loosely by DFT, which in a few left the potential's cell as it was.", "In our tests the cohesive energies of 22 transition metals missed by 0.4 eV per atom on average, and a compound carries its elements' errors in proportion.", "The states at the Fermi level are averaged over about 0.1 eV.", "A label such as Sc1 counts that element's sites, in the structure's order.", "The formation energy is relative to hcp Sc (ferromagnetic in r²SCAN, unlike the real metal; the moments lower that metal by about 40 meV per Sc atom), hcp Zn and α-Ga.", "Our list of phases has no other structure of this formula, so none was compared."], "structure": {"cell": {"a": 8.237, "c": 6.03}, "sites": [["Sc", "4d", "1/3", "2/3", 0], ["Sc", "6g", 0.2834, 0, 0.25], ["Zn", "2b", 0, 0, 0], ["Ga", "6g", 0.6247, 0, 0.25]], "relaxed_in": "r²SCAN", "before_relaxation": {"source": "a guess, made by putting other elements into a known structure and scaling its cell", "space_group": "P6_3/mcm", "cell": {"a": 8.266, "c": 6.01}, "sites": [["Sc", "4d", "1/3", "2/3", 0], ["Sc", "6g", 0.2736, 0, 0.25], ["Zn", "2b", 0, 0, 0], ["Ga", "6g", 0.6194, 0, 0.25]]}}, "values": {"formation_energy_eV_per_atom": -0.573, "energy_above_hull_meV_per_atom": 32, "cohesive_energy_eV_per_atom": 3.92, "band_gap_eV": 0.0, "states_at_fermi_level_per_eV_per_atom": 0.76, "unenhanced_sommerfeld_coefficient_mJ_per_K2_per_mol_of_atoms": 1.79, "density_g_per_cm3": 4.68, "volume_Å3_per_atom": 19.68, "magnetic_order": "none", "dimensions_of_bonding": 3, "is_polar": false, "nearest_neighbours_Å": {"Sc–Zn": 2.78, "Sc–Ga": 2.79}, "neighbours": {"Sc1": "6 Ga at 3.00 Å and 8 Sc (2 at 3.02 and 6 at 3.33 Å)", "Sc2": "2 Zn at 2.78 Å, 5 Ga (2 at 2.79, 1 at 2.81 and 2 at 3.11 Å) and 4 Sc at 3.33 Å", "Zn": "6 Sc at 2.78 Å and 2 Zn at 3.02 Å", "Ga": "9 Sc at 2.79 to 3.11 Å"}, "shortest_distances_of_other_pairs_Å": {"Zn–Ga": 3.44, "Ga–Ga": 3.65}, "lowest_mixture_of_other_formulas": [{"formula": "Sc3Ga2", "space_group": "I4/mcm", "share_of_atoms": 0.667, "formation_energy_eV_per_atom": -0.643, "structure_is_from": "the Materials Project"}, {"formula": "Sc3Zn2Ga", "space_group": "P-3m1", "share_of_atoms": 0.267, "formation_energy_eV_per_atom": -0.509, "structure_is_from": "Alexandria"}, {"formula": "ScZnGa", "space_group": "P6_3mc", "share_of_atoms": 0.067, "formation_energy_eV_per_atom": -0.617, "structure_is_from": "our own calculations"}], "energy_above_that_mixture_meV_per_atom": 32}, "notes_on_the_results": {"notes": ["No lower state came from starting with parallel or opposed spins."]}, "run_times": {"relaxation_and_ground_state": ["The learned potential PET-MAD, first guess at the structure, which DFT may not use (18 atoms): 12 s on 4 vCPUs (Intel Xeon).", "r²SCAN single point, 3 runs (18 atoms): from 16 s (175 k-points, light settings) to 38 s (36 k-points, spin-polarised) on 4 vCPUs (Intel Xeon), summing to 85 s.", "r²SCAN single point, 8 runs (18 atoms, 175 k-points, spin-polarised, light settings): 8 to 31 s each on 16 vCPUs, summing to 2.8 min.", "r²SCAN relaxation (18 atoms, 150 k-points, 5 steps): 9 s on 16 vCPUs (Intel Xeon).", "r²SCAN single point with band energies (18 atoms, 175 k-points, bands at 78 k-points): 15 s on 16 vCPUs (AMD EPYC).", "Together these used 57 vCPU-minutes."]}}